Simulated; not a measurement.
{"series": "Core levels after a step on α-cristobalite SiO₂(101) with 4.9 single silanols per nm²: first TaCl₅ binds at O–H and loses Cl as HCl; then H₂O replaces the grafted group's Cl with OH, releasing HCl (four times); and in this step HfL₄ binds at the grafted group's O–H and loses L as HL", "what_changes": "the ligand L", "about": "These values are gathered from the members' own records, and the series may have further members that aren't given here. A pair of members is compared in the methods that have both. The methods disagree on it if two put it in opposite orders, each by more than any stated margin, and it's otherwise too close to tell if one is within that margin. Signs are counted likewise. A percentage is null where the mean size is within the margin. Agreement between methods doesn't show that they're right.", "quantities": [{"quantity": "Ta 4f7/2 binding energy from the clean face's vacuum level, in eV", "methods_and_checks": ["Plane-wave PAW DFT in VASP 6.6.1, as the difference of total energies with and without a core hole, corrected on a surface for the hole's periodic images. Each functional takes the same structure, which r²SCAN+rVV10 in our DFT code relaxed, mostly from a learned potential's proposal. Each element's binding energies are tied to one measured line, so the functionals' agreement on their size shows little, and it's their changes between members that test them. The runs have a frozen core, and on our test molecules r²SCAN's 2p shifts of Al, Si, P and S were on average 6 to 7% larger than all-electron PySCF's, by up to 0.6 eV, and some metals' were off by as large a share or more. A small shift whose initial- and final-state parts nearly cancel can be off by a larger one. A member with unlike atoms of an element gives the sort that its note names. Unless the quantity names an element, that atom can be of another element from one member to the next, as the one that binds comes first. Outside metals each face has its own zero, its vacuum level, so a change of binding energy between faces includes that of their potentials, and spectra wouldn't show it as it stands. Members can differ in their site and coverage, and their own records have the known errors."], "members": [{"member": "Cl", "note": "4f7/2 of Ta in Cl3H4HfO4Ta, bonded to 4 O, and to 2 O of the surface; its sort is unchecked against measurements", "r²SCAN": 33.03, "HSE06": 33.1, "PBEsol": 32.36}, {"member": "NMe₂", "note": "4f7/2 of Ta in C6H22HfN3O4Ta, bonded to 4 O, and to 2 O of the surface; its own record has a doubt; its sort is unchecked against measurements. Its energy was slow to settle, probably as electrons drifted into a level that the hole pulls down, so every functional's value may include some or all of that transfer.", "r²SCAN": 32.08, "HSE06": 32.36, "PBEsol": 31.39}], "agreement": {"margin": 0.1, "all methods": {"on_each_member's_sign": {"agree": 2, "disagree": 0}, "on_each_pair's_order": {"disagree": 0}}, "HSE06 against r²SCAN": {"on_each_member's_sign": {"agree": 2, "disagree": 0}, "on_each_pair's_order": {"disagree": 0}, "mean_difference": 0.175, "mean_absolute_difference_as_percent_of_the_mean_size": 0.5, "mean_absolute_difference_in_changes_between_members_as_percent_of_their_mean_size": 22.1}, "PBEsol against r²SCAN": {"on_each_member's_sign": {"agree": 2, "disagree": 0}, "on_each_pair's_order": {"disagree": 0}, "mean_difference": -0.68, "mean_absolute_difference_as_percent_of_the_mean_size": 2.1, "mean_absolute_difference_in_changes_between_members_as_percent_of_their_mean_size": 2.1}}}, {"quantity": "Hf 4f7/2 binding energy from the clean face's vacuum level, in eV", "methods_and_checks": ["Plane-wave PAW DFT in VASP 6.6.1, as the difference of total energies with and without a core hole, corrected on a surface for the hole's periodic images. Each functional takes the same structure, which r²SCAN+rVV10 in our DFT code relaxed, mostly from a learned potential's proposal. Each element's binding energies are tied to one measured line, so the functionals' agreement on their size shows little, and it's their changes between members that test them. The runs have a frozen core, and on our test molecules r²SCAN's 2p shifts of Al, Si, P and S were on average 6 to 7% larger than all-electron PySCF's, by up to 0.6 eV, and some metals' were off by as large a share or more. A small shift whose initial- and final-state parts nearly cancel can be off by a larger one. A member with unlike atoms of an element gives the sort that its note names. Unless the quantity names an element, that atom can be of another element from one member to the next, as the one that binds comes first. Outside metals each face has its own zero, its vacuum level, so a change of binding energy between faces includes that of their potentials, and spectra wouldn't show it as it stands. Members can differ in their site and coverage, and their own records have the known errors."], "members": [{"member": "Cl", "note": "4f7/2 of Hf in Cl3H4HfO4Ta, bonded to 2 O and 3 Cl, and to O of the surface; its sort is unchecked against measurements", "r²SCAN": 23.2, "HSE06": 23.22, "PBEsol": 22.73}, {"member": "NMe₂", "note": "4f7/2 of Hf in C6H22HfN3O4Ta, bonded to 3 N and 3 O; its sort is unchecked against measurements", "r²SCAN": 20.39, "HSE06": 20.4, "PBEsol": 20.04}], "agreement": {"margin": 0.1, "all methods": {"on_each_member's_sign": {"agree": 2, "disagree": 0}, "on_each_pair's_order": {"disagree": 0}}, "HSE06 against r²SCAN": {"on_each_member's_sign": {"agree": 2, "disagree": 0}, "on_each_pair's_order": {"disagree": 0}, "mean_difference": 0.015, "mean_absolute_difference_as_percent_of_the_mean_size": 0.1, "mean_absolute_difference_in_changes_between_members_as_percent_of_their_mean_size": 0.4}, "PBEsol against r²SCAN": {"on_each_member's_sign": {"agree": 2, "disagree": 0}, "on_each_pair's_order": {"disagree": 0}, "mean_difference": -0.41, "mean_absolute_difference_as_percent_of_the_mean_size": 1.9, "mean_absolute_difference_in_changes_between_members_as_percent_of_their_mean_size": 4.3}}}, {"quantity": "O 1s binding energy from the clean face's vacuum level, in eV", "methods_and_checks": ["Plane-wave PAW DFT in VASP 6.6.1, as the difference of total energies with and without a core hole, corrected on a surface for the hole's periodic images. Each functional takes the same structure, which r²SCAN+rVV10 in our DFT code relaxed, mostly from a learned potential's proposal. Each element's binding energies are tied to one measured line, so the functionals' agreement on their size shows little, and it's their changes between members that test them. The runs have a frozen core, and on our test molecules r²SCAN's 2p shifts of Al, Si, P and S were on average 6 to 7% larger than all-electron PySCF's, by up to 0.6 eV, and some metals' were off by as large a share or more. A small shift whose initial- and final-state parts nearly cancel can be off by a larger one. A member with unlike atoms of an element gives the sort that its note names. Unless the quantity names an element, that atom can be of another element from one member to the next, as the one that binds comes first. Outside metals each face has its own zero, its vacuum level, so a change of binding energy between faces includes that of their potentials, and spectra wouldn't show it as it stands. Members can differ in their site and coverage, and their own records have the known errors."], "members": [{"member": "Cl", "note": "1s of O in Cl3H4HfO4Ta, bonded to H and Ta; its sort is unchecked against measurements", "r²SCAN": 537.54, "HSE06": 537.54, "PBEsol": 537.51}, {"member": "NMe₂", "note": "1s of O in C6H22HfN3O4Ta, bonded to H, Ta and Hf; its sort is unchecked against measurements", "r²SCAN": 537.53, "HSE06": 537.56, "PBEsol": 537.48}], "agreement": {"margin": 0.1, "all methods": {"on_each_member's_sign": {"agree": 2, "disagree": 0}, "on_each_pair's_order": {"agree": 0, "disagree": 0}}, "HSE06 against r²SCAN": {"on_each_member's_sign": {"agree": 2, "disagree": 0}, "on_each_pair's_order": {"agree": 0, "disagree": 0}, "mean_difference": 0.015, "mean_absolute_difference_as_percent_of_the_mean_size": 0.0, "mean_absolute_difference_in_changes_between_members_as_percent_of_their_mean_size": null}, "PBEsol against r²SCAN": {"on_each_member's_sign": {"agree": 2, "disagree": 0}, "on_each_pair's_order": {"agree": 0, "disagree": 0}, "mean_difference": -0.04, "mean_absolute_difference_as_percent_of_the_mean_size": 0.0, "mean_absolute_difference_in_changes_between_members_as_percent_of_their_mean_size": null}}}, {"quantity": "shift from the substrate's own line, of a surface atom that the species has changed, in eV", "methods_and_checks": ["Plane-wave PAW DFT in VASP 6.6.1, as the difference of total energies with and without a core hole, corrected on a surface for the hole's periodic images. Each functional takes the same structure, which r²SCAN+rVV10 in our DFT code relaxed, mostly from a learned potential's proposal. Each element's binding energies are tied to one measured line, so the functionals' agreement on their size shows little, and it's their changes between members that test them. The runs have a frozen core, and on our test molecules r²SCAN's 2p shifts of Al, Si, P and S were on average 6 to 7% larger than all-electron PySCF's, by up to 0.6 eV, and some metals' were off by as large a share or more. A small shift whose initial- and final-state parts nearly cancel can be off by a larger one. A member with unlike atoms of an element gives the sort that its note names. Unless the quantity names an element, that atom can be of another element from one member to the next, as the one that binds comes first. Outside metals each face has its own zero, its vacuum level, so a change of binding energy between faces includes that of their potentials, and spectra wouldn't show it as it stands. Members can differ in their site and coverage, and their own records have the known errors."], "members": [{"member": "Cl", "note": "1s of surface O bonded to Si, and to Ta of the species; its sort is unchecked against measurements", "r²SCAN": -0.41, "HSE06": -0.38, "PBEsol": -0.4}, {"member": "NMe₂", "note": "1s of surface O bonded to Si, and to Ta of the species; its own record has a doubt; its sort is unchecked against measurements. Its energy was slow to settle, probably as electrons drifted into a level that the hole pulls down, so every functional's value may include some or all of that transfer.", "HSE06": -0.91, "PBEsol": -0.98}]}]}